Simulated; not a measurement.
{"formula": "Ag5Sb", "space_group": "Cmmm", "property": "orbital make-up of the electronic states", "method": {"name": "r²SCAN, with Löwdin's projections of the states", "program": "our DFT code", "known_error": "In our tests on 61 crystals, our DFT code and VASP agreed within 0.05 eV on a centre and 1 point on a share nine times in ten, but another choice of orbitals often changes a share by 10 to 60% of itself, and typically moves a centre by 0.1 eV, or by 0.3 for an early metal's d and 0.7 for a metal's p."}, "notes": ["Our DFT code projects the states on free atoms' orbitals, made orthogonal by Löwdin's method, and our own script averages over energy, so counts and shares are approximate.", "A shell's centre is the mean energy of the middle 80% of its filled states, over all its element's atoms, and its marks are the means around their 10% and 90% points. Its count includes its share of the bonds, so a formally empty shell has one too.", "Energies are from the Fermi level, and states are counted down to −12 eV, or −17 for Sb 5s and Sb 5p. A shell may have gaps between its marks, so its centre is a mean and needn't be a level. Weight in a distant band can pull a mark far out, and the centre too.", "Densities of states are of both spins, and are converged to about 5%, except beside narrow peaks and in dips. Those at the Fermi level are averaged over about 0.1 eV, so beside a steep edge they take in its tail.", "These states are calculated without spin–orbit coupling, which would split Sb 5p."], "caution": "Some of these results are doubtful; see the notes after them.", "structure": {"cell": {"a": 4.179, "b": 12.781, "c": 4.188}, "sites": [["Ag", "2a", 0, 0, 0], ["Ag", "4i", 0, 0.3279, 0], ["Ag", "4j", 0, 0.1703, 0.5], ["Sb", "2c", 0.5, 0, 0.5]], "relaxed_in": "r²SCAN", "starting_structure": "a calculated one from the Alexandria database"}, "values": {"filled_shells": {"Ag 4d": {"electrons_per_atom": 9.9, "centre_eV": -4.79, "lower_mark_eV": -6.0, "upper_mark_eV": -3.5}, "Sb 5s": {"electrons_per_atom": 1.8, "centre_eV": -9.4, "lower_mark_eV": -10.9, "upper_mark_eV": -2.6}, "Sb 5p": {"electrons_per_atom": 3.9, "centre_eV": -3.39, "lower_mark_eV": -6.5, "upper_mark_eV": -0.5}}, "states_at_the_fermi_level_per_eV_per_atom": 0.27, "mean_states_per_eV_per_atom_in_ranges_from_the_fermi_level": {"−1.5 to 0 eV": 0.33, "−0.3 to 0 eV": 0.29, "0 to 0.3 eV": 0.24, "0 to 1.5 eV": 0.24}, "shares_at_the_fermi_level_percent": {"Sb 5p": 39, "Ag 4d": 15, "Sb 5s": 2, "the rest": 45}, "states_at_the_fermi_level_per_eV_per_atom_of_its_element": {"Ag 4d": 0.047, "Sb 5s": 0.036, "Sb 5p": 0.62}}, "ground_state": {"method": "r²SCAN", "program": "our DFT code", "energy_above_hull_meV_per_atom": 37, "magnetic_order": "none"}, "notes_on_the_results": {"notes": ["Within 1.5 eV of the Fermi level the density of states, per eV and atom and averaged over about 0.1 eV, is highest (0.36) at −1.25 eV. Within 1.5 eV of the Fermi level it is lowest (0.21) at the upper end of that range.", "The rest of the states lies in shells that aren't named, such as most elements' outer s, or in no orbital, as between the atoms. At the Fermi level it is so large that the named shells are a poor description. Most metals' empty p shells aren't projected on, so their neighbours' counts and shares take in part of that weight."]}, "run_times": {"this_property": ["Our DFT code, r²SCAN single point with density of states (6 atoms, 9×9×9 k-mesh, 4,624-point k-mesh for the density of states): 24 s on 16 vCPUs (Intel Xeon)."]}}